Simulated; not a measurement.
{"formula": "Ca5(BO3)3F", "space_group": "Cm", "property": "quasiparticle band gap", "method": {"name": "G₀W₀ from r²SCAN, without phonons or spin–orbit coupling", "program": "dft", "known_error": "In our tests on 11 crystals to which it gave over 7 eV, G₀W₀ from r²SCAN missed the measured band gap by 0.45 eV on average and by up to 0.9, and was too wide in all five oxides and too narrow in three of four fluorides."}, "notes": ["Excitons absorb light below this gap: by some tens of meV in a covalent semiconductor, by up to several tenths of an eV in an oxide, and by 1 to 4 eV where molecular ions or separate groups, such as NO₂⁻ or VO₄³⁻, hold them.", "The DFT code gives the quasiparticle levels, and our own scripts extrapolate them in plane waves and k-points and interpolate them onto a denser mesh of k-points.", "Coordinates of k are in the reciprocal axes of the conventional cell."], "caution": "Some of these results are doubtful; see the notes after them.", "values": {"band_gap_eV": 7.32, "gap_type": "direct, or nearly so", "valence_top_at": "Γ", "conduction_bottom_at": "Γ", "least_direct_gap_eV": 7.32, "numerical_error_eV": 0.1, "quasiparticle_weight_at_valence_top": 0.8, "quasiparticle_weight_at_conduction_bottom": 0.87, "gap_between_the_same_states_in_r²SCAN_eV": 4.91, "gap_between_the_same_states_with_bare_exchange_eV": 14.6}, "structure": {"cell": {"a": 8.122, "b": 16.041, "c": 3.534, "beta": 100.77}, "sites": [["Ca", "2a", 0, 0, 0], ["Ca", "4b", 0.112, 0.3824, 0.2933], ["Ca", "4b", 0.235, 0.1783, 0.6357], ["B", "2a", 0.3542, 0, 0.6758], ["B", "4b", 0.4194, 0.304, 0.0495], ["O", "2a", 0.1822, 0, 0.5869], ["O", "4b", 0.0569, 0.1453, 0.06], ["O", "4b", 0.2639, 0.3272, 0.8476], ["O", "4b", 0.4321, 0.2282, 0.2368], ["O", "4b", 0.4413, 0.0742, 0.7212], ["F", "2a", 0.7952, 0, 0.3928]], "relaxed_in": "r²SCAN", "starting_structure": "a measured one from the Crystallography Open Database"}, "ground_state": {"method": "r²SCAN", "program": "dft", "energy_above_hull_meV_per_atom": 4, "band_gap_eV": 4.91, "magnetic_order": "none"}, "notes_on_the_results": {"notes": ["Other k-points, in another valley or along a flat band, lie so near an edge in energy that whether the gap is direct is too close to tell. Taken at face value, the valence band is 0.04 eV lower at a point near k = (0.33, 0, −0.2) than at Γ.", "On 24 k-points, with the screening and the empty bands cut off at 100 eV, G₀W₀'s gap is an unconverged 6.68 eV. Extrapolating the mesh, from 16 and 24 points, changes that by −0.01 eV. Extrapolating the basis, by runs with harder PAW files and cutoffs of up to 260 eV on a coarser mesh, and by a remainder that is fitted to higher cutoffs in small cells, changes it by +0.65 eV. The numerical error is about ±0.10 eV, mostly from the basis."]}, "run_times": {"this_property": ["G₀W₀@r²SCAN quasiparticle energies with their ground state, 4 runs (18 atoms): from 8 s (3 k-points, 574 bands, 100 eV screening cutoff) to 39 s (3 k-points, 1,148 bands, 165 eV screening cutoff) on 4 vCPUs (AMD EPYC), summing to 1.7 min.", "G₀W₀@r²SCAN quasiparticle energies with their ground state, 2 runs (18 atoms): 24 s (24 k-points, 574 bands, 100 eV screening cutoff) and 49 s (3 k-points, 2,213 bands, 260 eV screening cutoff) on 16 vCPUs.", "r²SCAN single point with band energies (18 atoms, 48 k-points, bands at 10 k-points): 13 s on 4 vCPUs (AMD EPYC).", "Together these used 27 vCPU-minutes."]}}